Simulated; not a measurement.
{"formula": "SrCI", "space_group": "C2/m", "property": "electric field gradients and quadrupole couplings", "method": {"name": "r²SCAN+rVV10", "program": "dft", "known_error": "In our tests on 74 crystals, 83 quadrupole couplings of various elements lay typically 10% from the measured ones, and within 25% four times in five, though small ones can be far off."}, "notes": ["The gradients are for atoms at rest. Vzz is the tensor's principal value of largest size. A coupling is the size of eQVzz/h, for the isotope's tabulated quadrupole moment Q (Stone, IAEA, INDC(NDS)-0833, 2021).", "Spin–orbit coupling is left out, which can move the gradients at and beside I. In our tests it moved some heavy elements' by next to nothing, and Bi's in Bi₂Se₃ by over half.", "The remaining notes are on the crystal's structure and ground state.", "The gap in r²SCAN+rVV10 is typically 20 to 30% too narrow, by our tests.", "With spin–orbit coupling a gap in r²SCAN+rVV10 is usually too narrow, so it needn't be nearer the real one than the gap without."], "values": {"sites": {"Sr": {"Vzz_1e21_V_per_m2": -0.56, "asymmetry": 0.42, "isotope": "87Sr", "quadrupole_coupling_size_MHz": 4.14, "highest_NQR_line_MHz": 0.68}, "C": {"Vzz_1e21_V_per_m2": -6.74, "asymmetry": 0.04}, "I": {"Vzz_1e21_V_per_m2": -4.15, "asymmetry": 0.37, "Vzz_axis": "at 60° to its shortest bond (to Sr)", "isotope": "127I", "quadrupole_coupling_size_MHz": 69.0, "highest_NQR_line_MHz": 20.2}}}, "structure": {"cell": {"a": 7.36, "b": 5.025, "c": 10.23, "beta": 89.02}, "sites": [["Sr", "4i", 0.1725, 0, 0.1568], ["C", "4g", 0, 0.3754, 0], ["I", "4i", 0.1957, 0, 0.6636]], "relaxed_in": "r²SCAN+rVV10", "starting_structure": "a calculated one from the Alexandria database"}, "ground_state": {"method": "r²SCAN+rVV10", "program": "dft", "energy_above_hull_meV_per_atom": 59, "magnetic_order": "none"}, "notes_on_the_results": {"notes": ["By Löwdin's projections, I's p orbital along the axis of Vzz holds 1.79 electrons, and the two across it 1.77 each on average. These counts move charge from anions to cations, so they compare only between sites with like neighbours, and to about 0.03 electron. In our tests an imbalance of under 0.2 electron followed the gradient poorly."]}, "run_times": {"this_property": ["r²SCAN+rVV10 single point with electric field gradients (6 atoms, 192 k-points): 29 s on 4 vCPUs (Intel Xeon).", "r²SCAN+rVV10 single point (6 atoms, 192 k-points): 24 s on 4 vCPUs (Intel Xeon).", "Together these used 3.5 vCPU-minutes."]}}